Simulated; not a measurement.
{"formula": "Zr6CoCu", "space_group": "I4/mmm", "property": "magnetic ground state among collinear orders", "method": {"name": "r²SCAN", "program": "dft", "known_error": "On metals of V to Ni other than oxides and halides in our tests, it told rightly whether a magnet has a net moment or is an antiferromagnet in 82 of 96, made strong magnets' net moments 14% too large on average, and gave moments to 13 of 22 that have no magnetic order. Its competing phases and elements may have used any of our builds. Put on one zero, their energies agreed within 0.13 meV per atom in nine of ten, but about one magnetic run in fifty ended in another state."}, "notes": ["The moments are spins alone, and a site's is that within a sphere whose radius is about 0.4 of its atom's shortest bond.", "A label such as Zr2 counts that element's sites, in the structure's order.", "The polarisation is averaged over about 0.1 eV.", "Moments that are too large can reverse the polarisation's sign, as they do in iron.", "r²SCAN puts the magnetic metals Cr, Fe and Co too low in energy beside many of their compounds, so one that has been made can seem unstable, most of all where that element is among its competing phases.", "In our tests r²SCAN made most magnetic metals' net moments too large, a few by over half. A weak moment can be several times too large, and even a large one may not be real."], "caution": "Some of these results are doubtful; see the notes after them.", "structure": {"cell": {"a": 4.554, "c": 15.442}, "sites": [["Zr", "4e", 0, 0, 0.2497], ["Zr", "8g", 0, 0.5, 0.1071], ["Co", "2a", 0, 0, 0], ["Cu", "2b", 0, 0, 0.5]], "relaxed_in": "r²SCAN", "starting_structure": "a calculated one from the Alexandria database"}, "values": {"magnetic_order": "ferromagnetic", "kind_of_order_is_decided_in_this_method": true, "net_moment_μB_per_formula_unit": 1.07, "magnetisation_T": 0.078, "site_moments_μB": {"Zr2": -0.04, "Co": 1.54}, "spin_polarisation_at_fermi_level_percent": 0, "list_of_orders": [{"order": "parallel spins", "energy_meV_per_magnetic_atom": 0}, {"order": "spins opposed in none of the Co–Co pairs at 4.55 Å and all at 8.37 Å", "energy_meV_per_magnetic_atom": 8.4}, {"order": "spins opposed in all of the Co–Co pairs at 4.55 Å and half at 8.37 Å", "energy_meV_per_magnetic_atom": 26}, {"order": "spins opposed in 1/4 of the Co–Co pairs at 4.55 Å and 1/4 at 8.37 Å", "energy_meV_per_magnetic_atom": 30}]}, "ground_state": {"method": "r²SCAN", "program": "dft", "energy_above_hull_meV_per_atom": 31}, "notes_on_the_results": {"notes": ["By their coarse meshes of k-points, the list's energies can be several meV off.", "This is the lowest state found from six collinear starts. The list's distances and energies, per Co, are from rougher runs with fewer k-points, on the structure relaxed from parallel spins. With the full k-points, and relaxed only where that promised a gain, the best other state lies 8.1 meV per Co higher. The list leaves out further states, from +58 up."]}}